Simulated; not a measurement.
{"formula": "PtSnSe", "space_group": "Pca2_1", "property": "self-trapping of a carrier as a small polaron", "of": {"carrier": "hole"}, "method": {"name": "r²SCAN supercell at one k-point, searched from several distortions in PBEsol, with the carrier's self-interaction avoided by taking its energy from an orbital of the distorted, neutral cell and its forces from a run with a twentieth of it", "program": "VASP 6.6.1, with our DFT code for the permittivities", "known_error": "In 34 cases in oxides and halides, of which only three were free holes, it agreed with measurement on whether a carrier traps itself."}, "notes": ["A starting distortion around a single atom was calculated for Se, Pt and Sn. Much of the valence-band top lies on Pt.", "The values leave out spin–orbit coupling."], "caution": "The crystal's structure or ground state is in some doubt; see the notes after the results.", "values": {"trapping_energy_eV": 0.0}, "structure": {"cell": {"a": 6.319, "b": 6.335, "c": 6.297}, "sites": [["Pt", "4a", 0.0009, 0.2457, 0], ["Sn", "4a", 0.1207, 0.6276, 0.1201], ["Se", "4a", 0.1223, 0.1286, 0.3783]], "relaxed_in": "r²SCAN", "starting_structure": "a calculated one from the Materials Cloud three-dimensional crystals database, as copied in the data set Massive Atomic Diversity"}, "ground_state": {"method": "r²SCAN", "program": "our DFT code", "energy_above_hull_meV_per_atom": 0, "magnetic_order": "none"}, "notes_on_the_results": {"notes": ["The supercell has 48 atoms, and its images lie 10.9 Å apart. In that cell, at one mean-value k-point, away from Γ, VASP relaxed four starting distortions with PBEsol, in which none bound the hole, and then the likeliest of them with r²SCAN. In r²SCAN, at that k-point, the undistorted cell's highest filled orbital is 49% on Se, 33% on Pt and 18% on Sn, counting only what lies within spheres about the atoms.", "No self-trapped hole was found. From the likeliest starting structure it spread too far to count as localised in both functionals, even when the forces that it exerts on the atoms were artificially increased. So the trapping energy is given as 0. A large polaron, wider than the cell, isn't ruled out.", "The remaining notes are on the crystal's structure and ground state.", "In r²SCAN, a gap as narrow as this crystal's is often half the real one, or less."]}, "run_times": {"this_property": ["Our DFT code, r²SCAN single point (12 atoms, 36 k-points): 12 s on 4 vCPUs (AMD EPYC).", "Our DFT code, r²SCAN DFPT Γ-point phonons, permittivity and Born charges with their ground state (12 atoms, 150 k-points, 576-point k-mesh for the density and further k-points of its own for the field's response): 5.6 min on 16 vCPUs (AMD EPYC)."]}}